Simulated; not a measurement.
{"formula": "MnCo5", "space_group": "Cmmm", "property": "electric field gradients and quadrupole couplings", "method": {"name": "r²SCAN", "program": "dft", "known_error": "In our tests on 74 crystals, none a known magnet or with a U, 83 quadrupole couplings lay typically 10% from the measured ones, but small ones can be far off, and in four salts with nearly degenerate d orbitals Fe's Mössbauer splittings were mostly 1.6 to 3 times too large."}, "notes": ["The gradients are for atoms at rest. Vzz is the tensor's principal value of largest size. A coupling is the size of eQVzz/h, for the isotope's tabulated quadrupole moment Q (Stone, IAEA, INDC(NDS)-0833, 2021). A site's number counts its element's sites in the structure's order.", "The gradients are those of the magnetic state, whose order, uneven filling of the orbitals or slight distortion can give a site a gradient or an asymmetry that the structure's symmetry forbids. Where it makes a site's atoms differ, the largest is given. An NQR line leaves out the hyperfine field of that order, which would split it.", "The remaining notes are on the crystal's structure and ground state.", "r²SCAN can give a metal moments that are too large, or that the real one lacks, and can choose the wrong order."], "caution": "Some of these results are doubtful; see the notes after them.", "structure": {"cell": {"a": 2.819, "b": 12.047, "c": 4.01}, "sites": [["Mn", "2a", 0, 0, 0], ["Co", "2c", 0.5, 0, 0.5], ["Co", "4i", 0, 0.3308, 0], ["Co", "4j", 0, 0.1662, 0.5]], "relaxed_in": "r²SCAN", "starting_structure": "a calculated one from the Alexandria database"}, "values": {"sites": {"Mn": {"Vzz_1e21_V_per_m2": -0.91, "asymmetry": 0.51, "isotope": "55Mn", "quadrupole_coupling_size_MHz": 7.23, "highest_NQR_line_MHz": 2.07}, "Co1": {"Vzz_1e21_V_per_m2": 2.99, "asymmetry": 0.76, "Vzz_axis": "along b", "isotope": "59Co", "quadrupole_coupling_size_MHz": 30.4, "highest_NQR_line_MHz": 6.12}, "Co2": {"Vzz_1e21_V_per_m2": 2.27, "asymmetry": 0.99, "isotope": "59Co", "quadrupole_coupling_size_MHz": 23.1, "highest_NQR_line_MHz": 4.42}, "Co3": {"Vzz_1e21_V_per_m2": 0.88, "asymmetry": 0.16, "Vzz_axis": "along a", "isotope": "59Co", "quadrupole_coupling_size_MHz": 8.9, "highest_NQR_line_MHz": 1.9}}}, "ground_state": {"method": "r²SCAN", "program": "dft", "energy_above_hull_meV_per_atom": 0, "magnetic_order": "ferromagnetic"}, "notes_on_the_results": {"notes": ["By Löwdin's projections, Co1's d orbitals hold 7.77 electrons, and dxy + dx²−y² − (dxz + dyz)/2 − dz² is +0.13, with z along the axis of Vzz; Co2's d orbitals hold 7.74 electrons, and dxy + dx²−y² − (dxz + dyz)/2 − dz² is +0.08, with z along the axis of Vzz; Co3's d orbitals hold 7.69 electrons, and dxy + dx²−y² − (dxz + dyz)/2 − dz² is 0.00, with z along the axis of Vzz. These counts move charge from anions to cations, so they compare only between sites with like neighbours, and to about 0.03 electron. A positive imbalance makes Vzz more positive, but uneven p orbitals, which aren't counted, often outweigh it.", "At Mn, a coarser mesh of k-points may change the gradient by up to a quarter, or by 0.04 × 10²¹ V/m² where it is small.", "Where the asymmetry is near 1, Vzz's sign and axis say little.", "The remaining notes are on the crystal's structure and ground state.", "The crystal's relaxation moved far from the starting structure.", "The crystal's relaxation began in space group Amm2 with 6 atoms in the primitive cell, and ended within 0.03 Å of the higher symmetry of space group Cmmm."]}, "run_times": {"this_property": ["r²SCAN single point with electric field gradients, 2 runs (6 atoms, spin-polarised): 60 s (2,880 k-points) and 2.1 min (6,120 k-points) on 16 vCPUs (AMD EPYC).", "r²SCAN single point (6 atoms, 1,296 k-points, spin-polarised): 1.9 min on 4 vCPUs (AMD EPYC).", "Together these used 58 vCPU-minutes."]}}